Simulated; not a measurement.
{"formula": "Ru2NbAl", "space_group": "P4/mmm", "property": "relaxed structure and formation energy", "method": {"name": "r²SCAN", "program": "dft", "known_error": "On alloys and other crystals with few anions or none in our tests, it missed measured formation enthalpies by 0.05 eV per atom and volumes by 1.5% on average. Its competing phases and elements may have used any of our builds. Put on one zero, their energies agreed within 0.13 meV per atom in nine of ten, but about one magnetic run in fifty ended in another state."}, "notes": ["A learned potential took the relaxation's first steps, and DFT finished it. No distortion of lower symmetry was looked for, except any that an order of spins or orbitals brings, so the crystal may be unstable against one.", "The hull is built from a list of measured and predicted phases of these elements, in the same method. Most of those were relaxed by a learned potential and then loosely by DFT, which in a few left the potential's cell as it was.", "In our tests the cohesive energies of 22 transition metals missed by 0.4 eV per atom on average, and a compound carries its elements' errors in proportion.", "The states at the Fermi level are averaged over about 0.1 eV.", "The formation energy is relative to hcp Ru, bcc Nb and fcc Al."], "structure": {"cell": {"a": 3.099, "c": 6.073}, "sites": [["Ru", "2g", 0, 0, 0.2551], ["Nb", "1c", 0.5, 0.5, 0], ["Al", "1d", 0.5, 0.5, 0.5]], "relaxed_in": "r²SCAN", "before_relaxation": {"source": "a calculated one from the Open Quantum Materials Database", "space_group": "P4/mmm", "cell": {"a": 3.121, "c": 6.116}, "sites": [["Ru", "2g", 0, 0, 0.2565], ["Nb", "1c", 0.5, 0.5, 0], ["Al", "1d", 0.5, 0.5, 0.5]]}}, "values": {"formation_energy_eV_per_atom": -0.654, "energy_above_hull_meV_per_atom": 94, "cohesive_energy_eV_per_atom": 6.31, "band_gap_eV": 0.0, "states_at_fermi_level_per_eV_per_atom": 0.27, "unenhanced_sommerfeld_coefficient_mJ_per_K2_per_mol_of_atoms": 0.63, "density_g_per_cm3": 9.17, "volume_Å3_per_atom": 14.58, "magnetic_order": "none", "dimensions_of_bonding": 3, "is_polar": false, "nearest_neighbours_Å": {"Ru–Al": 2.65, "Ru–Nb": 2.68}, "neighbours": {"Ru": "4 Al at 2.65 Å, 4 Nb at 2.68 Å and 6 Ru (1 at 2.97 and 5 at 3.10 Å)", "Nb": "8 Ru at 2.68 Å, 2 Al at 3.04 Å and 4 Nb at 3.10 Å", "Al": "8 Ru at 2.65 Å, 2 Nb at 3.04 Å and 4 Al at 3.10 Å"}, "lowest_mixture_of_other_formulas": [{"formula": "NbRu6Al5", "space_group": "Immm", "share_of_atoms": 0.6, "formation_energy_eV_per_atom": -0.734, "structure_is_from": "Alexandria"}, {"formula": "NbRu", "space_group": "Immm", "share_of_atoms": 0.4, "formation_energy_eV_per_atom": -0.309, "structure_is_by_analogy": true}], "energy_above_that_mixture_meV_per_atom": -91}, "measured": ["Measured on NbAlRu2 (Fm-3m): volume 14.43 Å³/atom (diffraction)."], "notes_on_the_results": {"notes": ["The crystal lies 94 meV per atom above another structure of this formula, a measured one (COD 1523383) in space group Fm-3m. That structure has a formation energy of −0.749 eV per atom and 14.6 Å³ per atom, and is listed with 4 atoms in its primitive cell. On its own mesh of k-points, that structure's gap is zero in r²SCAN.", "No lower state came from starting with parallel spins.", "Its electrons could fill whole bands, but these overlap the next by at least 1.09 eV."]}, "run_times": {"relaxation_and_ground_state": ["The learned potential PET-MAD, first guess at the structure, which DFT may not use (4 atoms): 7 s on 4 vCPUs (AMD EPYC).", "r²SCAN single point, 4 runs (4 atoms): from 4 s (512 k-points, light settings) to 7 s (150 k-points, spin-polarised) on 4 vCPUs (Intel Xeon), summing to 21 s.", "r²SCAN relaxation (4 atoms, 600 k-points, 6 steps): 11 s on 4 vCPUs (Intel Xeon).", "r²SCAN relaxation (4 atoms, 3,584 k-points, 5 steps): 10 s on 16 vCPUs (Intel Xeon).", "r²SCAN single point with band energies (4 atoms, 810 k-points, bands at 325 k-points): 7 s on 4 vCPUs (Intel Xeon).", "Together these used 5.7 vCPU-minutes."]}}